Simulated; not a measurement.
{"formula": "NaSr2TeO6", "space_group": "P2_1/c", "property": "orbital make-up of the electronic states", "method": {"name": "r²SCAN, with Löwdin's projections of the states", "program": "our DFT code", "known_error": "In our tests on 61 crystals, our DFT code and VASP agreed within 0.05 eV on a centre and 1 point on a share nine times in ten, but another choice of orbitals often changes a share by 10 to 60% of itself, and typically moves a centre by 0.1 eV, or by 0.3 for an early metal's d and 0.7 for a metal's p."}, "notes": ["Our DFT code projects the states on free atoms' orbitals, made orthogonal by Löwdin's method, and our own script averages over energy, so counts and shares are approximate.", "A shell's centre is the mean energy of the middle 80% of its filled states, over all its element's atoms, and its marks are the means around their 10% and 90% points. Its count includes its share of the bonds, so a formally empty shell has one too.", "What a shell has below the lowest energy that is counted, as in the 2s bands of N, O and F, is left out, so its count can be short.", "Energies are from the Fermi level, and states are counted down to −12 eV, or −17 for Te 5s. A shell may have gaps between its marks, so its centre is a mean and needn't be a level. Weight in a distant band can pull a mark far out, and the centre too.", "Densities of states are of both spins, and are converged to about 5%, except beside narrow peaks and in dips. Those at the Fermi level are averaged over about 0.1 eV, so beside a steep edge they take in its tail.", "The rest of the states lies in shells that aren't named, such as most elements' outer s, or in no orbital, as between the atoms. Most metals' empty p shells aren't projected on, so their neighbours' counts and shares take in part of that weight.", "The empty d shell of Sr is projected on for the shares, and not for the counts.", "The d shell of Sr is wide enough to take in part of the neighbours' states, so its weight at the Fermi level can be too high.", "These states are calculated without spin–orbit coupling, which would split Te 5p.", "The remaining notes are on the crystal's structure and ground state.", "Without a U, r²SCAN can turn an insulating oxide or halide with moments into a metal.", "r²SCAN can give a metal moments that are too large, or that the real one lacks, and can choose the wrong order."], "caution": "The crystal's structure or ground state is in some doubt; see the notes after the results.", "structure": {"cell": {"a": 5.763, "b": 5.954, "c": 9.9, "beta": 124.64}, "sites": [["Na", "2a", 0, 0, 0], ["Sr", "4e", 0.2319, 0.0507, 0.7462], ["Te", "2d", 0.5, 0, 0.5], ["O", "4e", 0.1955, 0.1841, 0.4627], ["O", "4e", 0.2708, 0.7368, 0.4519], ["O", "4e", 0.3573, 0.0289, 0.2727]], "relaxed_in": "r²SCAN", "starting_structure": "a calculated one from the Alexandria database"}, "values": {"filled_shells": {"Te 5s": {"electrons_per_atom": 0.6, "centre_eV": -8.47, "lower_mark_eV": -9.2, "upper_mark_eV": -8.3}, "Te 5p": {"electrons_per_atom": 1.2, "centre_eV": -4.63, "lower_mark_eV": -4.9, "upper_mark_eV": -4.4}, "O 2p": {"electrons_per_atom": 5.1, "centre_eV": -1.78, "lower_mark_eV": -4.5, "upper_mark_eV": -0.5}}, "states_at_the_fermi_level_per_eV_per_atom": 0.36, "mean_states_per_eV_per_atom_in_ranges_from_the_fermi_level": {"−1.5 to 0 eV": 1.05, "−0.3 to 0 eV": 0.63, "0 to 0.3 eV": 0.34, "0 to 1.5 eV": 0.067}, "shares_at_the_fermi_level_percent": {"O 2p": 96, "Sr 4d": 2, "the rest": 2}, "states_at_the_fermi_level_per_eV_per_atom_of_its_element": {"Sr 4d": 0.038, "Te 5s": 0.0, "Te 5p": 0.002, "O 2p": 0.57}}, "ground_state": {"method": "r²SCAN", "program": "our DFT code", "energy_above_hull_meV_per_atom": 55, "magnetic_order": "ferromagnetic", "kind_of_order_is_decided_in_this_method": false}, "notes_on_the_results": {"notes": ["Within 1.5 eV of the Fermi level the density of states, per eV and atom and averaged over about 0.1 eV, is highest (1.53) at −0.85 eV. It stays above half of that from −1.83 to −0.63 eV, which reaches beyond those 1.5 eV. Within 1.5 eV of the Fermi level it is lowest (0.000) at the upper end of that range.", "The remaining notes are on the crystal's structure and ground state.", "The magnetic order is undecided, since the lowest states are too close to rank with confidence."]}, "run_times": {"this_property": ["Our DFT code, r²SCAN single point with density of states, 2 runs (20 atoms, 180 k-points, 1,056-point k-mesh for the density of states, spin-polarised): 2.2 to 3.3 min each on 16 vCPUs (Intel Xeon).", "Of these, the runs added for the analysis of the shells (methods run: r²SCAN) used 36 vCPU-minutes.", "Of these, the runs added for the analysis of the Fermi level (methods run: r²SCAN) used 53 vCPU-minutes.", "A calculation may also rest on runs that weren't added for it."]}}